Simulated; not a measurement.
{"formula": "Nb2Ni2Sn", "space_group": "Cmmm", "property": "Mössbauer parameters", "of": {"nucleus": "119Sn"}, "method": {"name": "r²SCAN", "program": "dft", "known_error": "In our tests its isomer shifts missed 27 measured ones by 0.12 mm/s on average, and its splittings were typically a quarter off, and too large for tin(II)."}, "notes": ["The parameters are for atoms at rest. Velocities are for the γ ray of 23.87 keV. The splitting has the sign of eQVzz, for the excited level's tabulated quadrupole moment Q of −132 mb (Stone, IAEA, INDC(NDS)-0833, 2021).", "The isomer shift is against CaSnO₃ or SnO₂, from the density at the nucleus by a straight line that is fitted to the measured shifts of 27 sites. How well it ranks similar crystals hasn't been tested.", "Spin–orbit coupling is left out, which can move the gradients at and beside Sn. In our tests it moved some heavy elements' by next to nothing, and Bi's in Bi₂Se₃ by over half."], "caution": "The crystal's structure or ground state is in some doubt; see the notes after the results.", "values": {"sites": {"Sn": {"isomer_shift_mm_per_s": 1.57, "quadrupole_splitting_mm_per_s": -1.2, "Vzz_1e21_V_per_m2": 14.1, "asymmetry": 0.42, "Vzz_axis": "along c"}}}, "structure": {"cell": {"a": 4.173, "b": 12.773, "c": 2.903}, "sites": [["Nb", "4i", 0, 0.131, 0], ["Ni", "4j", 0, 0.2996, 0.5], ["Sn", "2c", 0.5, 0, 0.5]], "relaxed_in": "r²SCAN", "starting_structure": "a calculated one from the Alexandria database"}, "ground_state": {"method": "r²SCAN", "program": "dft", "energy_above_hull_meV_per_atom": 79, "magnetic_order": "none"}, "notes_on_the_results": {"notes": ["By Löwdin's projections, Sn's valence shell holds 1.29 s and 3.02 p electrons, of which the p orbital along the axis of Vzz holds 0.87 electrons, and the two across it 1.08 each on average. These counts move charge from anions to cations, so they compare only between sites with like neighbours, and to about 0.03 electron. In our tests such counts followed large changes of a gradient, but not always those of about 10%. In a few test crystals an s electron was worth about +3.6 mm/s of shift, and a p electron −0.4.", "The remaining notes are on the crystal's structure and ground state.", "Another structure of this formula, one built by analogy with a form of Zr₂Ni₂Sn, in space group P4_2/mnm, lies 62 meV per atom below the crystal."]}, "run_times": {"this_property": ["r²SCAN single point with electric field gradients (5 atoms, 5,120 k-points): 21 s on 16 vCPUs (Intel Xeon).", "r²SCAN single point with electric field gradients (5 atoms, 2,250 k-points): 44 s on 4 vCPUs (Intel Xeon).", "r²SCAN single point (5 atoms, 1,188 k-points): 30 s on 4 vCPUs (Intel Xeon).", "Together these used 11 vCPU-minutes."]}}